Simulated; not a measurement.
{"formula": "ZnTi4N2S", "space_group": "P-6m2", "property": "orbital make-up of the electronic states", "method": {"name": "r²SCAN, with Löwdin's projections of the states", "program": "our DFT code", "known_error": "In our tests on 61 crystals, our DFT code and VASP agreed within 0.05 eV on a centre and 1 point on a share nine times in ten, but another choice of orbitals often changes a share by 10 to 60% of itself, and typically moves a centre by 0.1 eV, or by 0.3 for an early metal's d and 0.7 for a metal's p."}, "notes": ["Our DFT code projects the states on free atoms' orbitals, made orthogonal by Löwdin's method, and our own script averages over energy, so counts and shares are approximate.", "A shell's centre is the mean energy of the middle 80% of its filled states, over all its element's atoms, and its marks are the means around their 10% and 90% points. Its count includes its share of the bonds, so a formally empty shell has one too.", "What a shell has below the lowest energy that is counted, as in the 2s bands of N, O and F, is left out, so its count can be short.", "In our tests against measurement (in arXiv:1505.05245 and arXiv:2007.11150), r²SCAN put the d states of Zn and Cd 1.6 to 3.2 eV too high.", "Energies are from the Fermi level, and states are counted down to −12 eV, or −17 for Zn 3d. A shell may have gaps between its marks, so its centre is a mean and needn't be a level. Weight in a distant band can pull a mark far out, and the centre too.", "Densities of states are of both spins, and are converged to about 5%, except beside narrow peaks and in dips. Those at the Fermi level are averaged over about 0.1 eV, so beside a steep edge they take in its tail.", "The rest of the states lies in shells that aren't named, such as most elements' outer s, or in no orbital, as between the atoms. Most metals' empty p shells aren't projected on, so their neighbours' counts and shares take in part of that weight."], "structure": {"cell": {"a": 3.092, "c": 12.139}, "sites": [["Zn", "1a", 0, 0, 0], ["Ti", "2g", 0, 0, 0.3603], ["Ti", "2h", "1/3", "2/3", 0.1786], ["N", "2i", "2/3", "1/3", 0.2653], ["S", "1d", "1/3", "2/3", 0.5]], "relaxed_in": "r²SCAN", "starting_structure": "a calculated one from the Open Quantum Materials Database"}, "values": {"filled_shells": {"Zn 3d": {"electrons_per_atom": 9.9, "centre_eV": -6.93, "lower_mark_eV": -7.2, "upper_mark_eV": -6.7}, "Ti 3d": {"electrons_per_atom": 2.8, "centre_eV": -2.8, "lower_mark_eV": -6.4, "upper_mark_eV": -0.4}, "N 2p": {"electrons_per_atom": 4.2, "centre_eV": -5.64, "lower_mark_eV": -6.9, "upper_mark_eV": -4.8}, "S 3p": {"electrons_per_atom": 4.6, "centre_eV": -5.66, "lower_mark_eV": -7.7, "upper_mark_eV": -3.2}}, "states_at_the_fermi_level_per_eV_per_atom": 0.48, "mean_states_per_eV_per_atom_in_ranges_from_the_fermi_level": {"−1.5 to 0 eV": 0.51, "−0.3 to 0 eV": 0.39, "0 to 0.3 eV": 0.45, "0 to 1.5 eV": 0.66}, "shares_at_the_fermi_level_percent": {"Ti 3d": 91, "S 3p": 2, "N 2p": 2, "the rest": 5}, "states_at_the_fermi_level_per_eV_per_atom_of_its_element": {"Zn 3d": 0.014, "Ti 3d": 0.88, "N 2p": 0.035, "S 3p": 0.071}}, "ground_state": {"method": "r²SCAN", "program": "our DFT code", "energy_above_hull_meV_per_atom": 58, "magnetic_order": "none"}, "notes_on_the_results": {"notes": ["Within 1.5 eV of the Fermi level the density of states, per eV and atom and averaged over about 0.1 eV, is highest (1.10) at the upper end of that range. Within 1.5 eV of the Fermi level it is lowest (0.33) at −0.55 eV."]}, "run_times": {"this_property": ["Our DFT code, r²SCAN single point with density of states (8 atoms, 507 k-points, 3,456-point k-mesh for the density of states): 44 s on 4 vCPUs (AMD EPYC)."]}}